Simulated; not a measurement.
{"formula": "Cu2MnSnTe3S", "space_group": "Cm", "property": "refractive index and optical absorption", "method": {"name": "r²SCAN+rVV10 by independent particles, moved to HSE06's gap, without excitons, local fields, phonons or spin–orbit coupling", "program": "dft", "known_error": "We have no test on magnets, and in our tests on 54 other crystals with direct gaps over 1.2 eV, it missed the refractive index measured below the gap by 3% on average."}, "notes": ["Spin–orbit coupling, which is left out, narrows the band gap by an estimated 0.06 eV, and may move the onsets by as much.", "HSE06 can hold up moments and open a false gap in a compound that is really a metal, as many with one d electron or a mixed valence are.", "The onsets share the error of HSE06's gap. In our tests on 44 magnetic insulators of 3d metals, HSE06 missed the measured gap, mostly an edge of absorption, by 0.7 eV on average, and was usually too wide.", "The remaining notes are on the crystal's structure and ground state.", "Without a U, the gap in r²SCAN+rVV10 of a compound with moments on an open d shell can be several times too narrow.", "r²SCAN+rVV10 can choose the wrong magnetic order, or give one to a crystal that really has none."], "caution": "Some of these results are doubtful; see the notes after them.", "structure": {"cell": {"a": 8.443, "b": 8.444, "c": 7.249, "beta": 125.16}, "sites": [["Cu", "4b", 0, 0.2249, 0], ["Mn", "2a", 0.4517, 0, 0.4487], ["Sn", "2a", 0.0016, 0, 0.4728], ["Te", "2a", 0.5978, 0, 0.1971], ["Te", "4b", 0.1274, 0.261, 0.7554], ["S", "2a", 0.1046, 0, 0.2105]], "relaxed_in": "r²SCAN+rVV10", "starting_structure": "a calculated one from the Open Quantum Materials Database"}, "values": {"refractive_index_at_long_wavelengths": 3.33, "electronic_permittivity": 11.1, "refractive_index_at_589_nm": 3.23, "refractive_index_at_589_nm_by_polarisation": {"at 25° from c": 3.05, "at 36° from b": 3.27, "at 55° from b": 3.38}, "birefringence_at_long_wavelengths": 0.309, "birefringence_at_589_nm": 0.33, "abbe_number": null, "onset_of_direct_absorption_at_1_per_μm_eV": 0.91, "onset_above_band_gap_eV": 0.03, "onset_of_direct_absorption_at_10_per_μm_eV": 1.42, "direct_absorption_at_589_nm_per_μm": 21, "efficiency_of_an_ideal_solar_cell_0.5_μm_thick_by_direct_absorption_percent": 27.7}, "ground_state": {"method": "r²SCAN+rVV10", "program": "dft", "energy_above_hull_meV_per_atom": 84, "magnetic_order": "antiferromagnetic"}, "notes_on_the_results": {"notes": ["Every transition is moved up by 0.54 eV, which makes the least direct gap 0.87 eV, as in HSE06. That is also its band gap.", "The transition across r²SCAN+rVV10's least direct gap is allowed: its Kane energy 2|p|²/m is 1.05 eV, as a mean over polarisations. Another strong transition lies only 0.10 eV higher, and isn't counted.", "Some polarisation reaches 1 per μm at 0.87 eV, and at 1.00 eV all of them do, a spread of 0.13 eV. The first polarisation lies at 13° from c and the last at 34° from a, 85° apart.", "Up to 8 eV, the mean ε₂, smoothed by 0.1 eV, has peaks of 6.8 at 1.8 eV, 9.7 at 3.0 eV and 9.1 at 5.6 eV.", "Light of 589 nm lies above the direct gap, so the index there is the real part of a complex one, which we haven't tested and which can change fast with the wavelength. The mean index rises by 0.1497 from 656 to 486 nm, for an Abbe number of 14.9, which doesn't count, since the crystal absorbs at or near those wavelengths.", "Sunlight (AM1.5G) offers 52.1 mA/cm² above the band gap of 0.87 eV, of which a film 500 nm thick on a mirror, with no reflection at its front, absorbs 51.2. With only the radiative loss of a perfect absorber with that gap, a film's efficiency would be 27.7%. That is as uncertain as the absorption near the edge.", "The shift exceeds the gap that it corrects, so the strength of the absorption near the edge is uncertain. Where that absorption is strong, the index is uncertain too, even at long wavelengths. In a magnet one shift for all transitions is crude, and those within an ion's own shell, which colour many such crystals, are missing. If p, d or f levels of Te form a band edge, spin–orbit coupling mixes them, which can shrink the spread between polarisations."]}, "run_times": {"this_property": ["HSE06 single point with band energies, 2 runs (16 atoms, 18 k-points, bands at 6 k-points, spin-polarised): 86 to 87 s each on 16 vCPUs (AMD EPYC).", "PBEsol+U single point, 2 runs (16 atoms, 8 k-points, spin-polarised): 15 to 17 s each on 4 vCPUs (AMD EPYC).", "PBEsol+U search for the lowest filling of the orbitals (16 atoms, 8 k-points, spin-polarised, light settings): 38 s on 4 vCPUs (Intel Xeon).", "r²SCAN+rVV10 single point with independent-particle optics (16 atoms, 210 k-points, 208 bands, k·p interpolation between the k-points, spin-polarised): 7.5 min on 16 vCPUs (AMD EPYC).", "r²SCAN+rVV10 single point with independent-particle optics (16 atoms, 210 k-points, 1 k-point for the optics, 31 empty bands, spin-polarised): 3.4 min on 16 vCPUs (AMD EPYC).", "Together these used 3.7 vCPU-hours."]}}